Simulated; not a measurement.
{"formula": "Ba2CuPO", "space_group": "P2_1/m", "property": "Bader charges", "method": {"name": "r²SCAN, with Bader's analysis of the density", "program": "our DFT code", "known_error": "In our tests on over 100 crystals, our DFT code's and VASP's mean charges of an element differed by 0.01 e in the median, and by about 0.3 e at most, in perchlorates, where our DFT code's match a calculation with all the electrons."}, "notes": ["A Bader charge is not an oxidation state: in a salt it's usually smaller, and in an alloy it also counts how the atoms share the space.", "Our own script averages the atoms' charges, and gives any maximum of the density on a bond between two like atoms of a non-metal or metalloid to those atoms.", "The remaining notes are on the crystal's structure and ground state.", "r²SCAN binds monovalent Cu in oxides too weakly against divalent Cu and the metal, by about 0.1 eV for each Cu atom in our test against measurement. So it makes Cu₂O unstable against CuO and Cu, though the real one is stable.", "r²SCAN puts Cu's and Ag's filled d levels too high, so such a compound's gap is typically 0.6 to 1.1 eV too narrow, and can close."], "values": {"mean_charges_e": {"Ba": 1.38, "Cu": 0.11, "P": -1.46, "O": -1.4}, "mean_basin_volumes_Å3": {"Ba": 26.8, "Cu": 16.0, "P": 32.9, "O": 15.9}}, "structure": {"cell": {"a": 6.925, "b": 4.108, "c": 8.755, "beta": 108}, "sites": [["Ba", "2e", 0.2034, 0.25, 0.3872], ["Ba", "2e", 0.2236, 0.25, 0.9672], ["Cu", "2e", 0.5178, 0.25, 0.7474], ["P", "2e", 0.6479, 0.25, 0.2955], ["O", "2e", 0.8316, 0.25, 0.8336]], "relaxed_in": "r²SCAN", "starting_structure": "a calculated one from the Alexandria database"}, "ground_state": {"method": "r²SCAN", "program": "our DFT code", "energy_above_hull_meV_per_atom": 60, "magnetic_order": "none"}, "run_times": {"this_property": ["Our DFT code, r²SCAN single point with Bader charges (10 atoms, 144 k-points): 17 s on 4 vCPUs (AMD EPYC)."]}}